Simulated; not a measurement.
{"formula": "Na3YCr2S6", "space_group": "C2/m", "property": "band gap", "method": {"name": "HSE06, without phonons or spin–orbit coupling", "program": "dft", "known_error": "In our tests on 44 magnetic insulators of 3d metals, HSE06 missed the measured gap, mostly an edge of absorption, by 0.7 eV on average, and was usually too wide."}, "notes": ["Whether the gap is direct is judged in the zone of the magnetic cell, which is twice as large as the crystal's primitive cell and folds its bands.", "HSE06 can open a false gap in a magnetic chalcogenide, pnictide or intermetallic compound of V, Cr, Fe, Co or Ni that is really a metal, or make a real gap far too wide: in one of our tests three times the measured one.", "Excitations within a partly filled d shell can absorb light far below this gap.", "The remaining notes are on the crystal's structure and ground state.", "r²SCAN can choose the wrong magnetic order, or give one to a crystal that really has none."], "values": {"band_gap_eV": 2.64, "gap_type": "indirect", "least_direct_gap_eV": 2.83}, "structure": {"cell": {"a": 6.397, "b": 11.087, "c": 6.923, "beta": 108.16}, "sites": [["Na", "2a", 0, 0, 0], ["Na", "4g", 0, 0.338, 0], ["Y", "2d", 0, 0.5, 0.5], ["Cr", "4h", 0, 0.1672, 0.5], ["S", "4i", 0.2095, 0, 0.711], ["S", "8j", 0.2484, 0.1809, 0.2898]], "relaxed_in": "r²SCAN", "starting_structure": "a calculated one from the Alexandria database"}, "ground_state": {"method": "r²SCAN", "program": "dft", "energy_above_hull_meV_per_atom": 41, "band_gap_eV": 1.94, "magnetic_order": "antiferromagnetic"}, "run_times": {"this_property": ["HSE06 single point with band energies (24 atoms, 24 k-points, bands at 7 k-points, spin-polarised): 79 s on 16 vCPUs (Intel Xeon)."]}}